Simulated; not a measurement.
{"formula": "YSc4Rh2", "space_group": "P2_1/m", "property": "electric field gradients and quadrupole couplings", "method": {"name": "r²SCAN", "program": "dft", "known_error": "In our tests on 74 crystals, none a known magnet or with a U, 83 quadrupole couplings lay typically 10% from the measured ones, but small ones can be far off, and in four salts with nearly degenerate d orbitals Fe's Mössbauer splittings were mostly 1.6 to 3 times too large."}, "notes": ["The gradients are for atoms at rest. Vzz is the tensor's principal value of largest size. A coupling is the size of eQVzz/h, for the isotope's tabulated quadrupole moment Q (Stone, IAEA, INDC(NDS)-0833, 2021). A site's number counts its element's sites in the structure's order.", "The gradients are those of the magnetic state, whose order, uneven filling of the orbitals or slight distortion can give a site a gradient or an asymmetry that the structure's symmetry forbids. Where it makes a site's atoms differ, the largest is given. An NQR line leaves out the hyperfine field of that order, which would split it."], "caution": "Some of these results are doubtful; see the notes after them.", "values": {"sites": {"Y": {"Vzz_1e21_V_per_m2": -4.58, "asymmetry": 0.47}, "Sc1": {"Vzz_1e21_V_per_m2": -3.64, "asymmetry": 0.35, "Vzz_axis": "at 27° to its shortest bond (to Rh)", "isotope": "45Sc", "quadrupole_coupling_size_MHz": 19.4, "highest_NQR_line_MHz": 4.1}, "Sc2": {"Vzz_1e21_V_per_m2": 2.66, "asymmetry": 0.34, "Vzz_axis": "towards a neighbouring Rh", "isotope": "45Sc", "quadrupole_coupling_size_MHz": 14.2, "highest_NQR_line_MHz": 3.0}, "Sc3": {"Vzz_1e21_V_per_m2": 2.53, "asymmetry": 0.74, "Vzz_axis": "at 81° to its shortest bond (to Rh)", "isotope": "45Sc", "quadrupole_coupling_size_MHz": 13.5, "highest_NQR_line_MHz": 2.71}, "Rh1": {"Vzz_1e21_V_per_m2": 10.9, "asymmetry": 0.51}, "Rh2": {"Vzz_1e21_V_per_m2": 9.91, "asymmetry": 0.59}}}, "structure": {"cell": {"a": 7.289, "b": 5.949, "c": 7.685, "beta": 112.94}, "sites": [["Y", "2e", 0.0123, 0.25, 0.1595], ["Sc", "2e", 0.3882, 0.25, 0.0145], ["Sc", "2e", 0.661, 0.25, 0.7398], ["Sc", "4f", 0.242, 0.4997, 0.5868], ["Rh", "2e", 0.0136, 0.25, 0.7278], ["Rh", "2e", 0.4222, 0.25, 0.372]], "relaxed_in": "r²SCAN", "starting_structure": "a calculated one from the Alexandria database"}, "ground_state": {"method": "r²SCAN", "program": "dft", "energy_above_hull_meV_per_atom": 90, "magnetic_order": "ferromagnetic", "kind_of_order_is_decided_in_this_method": false}, "notes_on_the_results": {"notes": ["At Y, Rh1 and Rh2, a coarser mesh of k-points may change the gradient by up to a quarter, or by 0.04 × 10²¹ V/m² where it is small.", "The remaining notes are on the crystal's structure and ground state.", "The magnetic order is undecided, since the lowest states are too close to rank with confidence. DFT often gives a metal weak moments that the real one lacks, so this one's may not be real."]}, "run_times": {"this_property": ["r²SCAN single point with electric field gradients, 2 runs (14 atoms, spin-polarised): 87 s (294 k-points) and 2.7 min (630 k-points) on 16 vCPUs (AMD EPYC)."]}}